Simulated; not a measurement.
{"formula": "Y2HfPt3Si4", "space_group": "P-4m2", "property": "electric field gradients and quadrupole couplings", "method": {"name": "r²SCAN", "program": "dft", "known_error": "These runs use's own PAW data, which differ from the ground state's."}, "notes": ["The gradients are for atoms at rest. Vzz is the tensor's principal value of largest size. A coupling is the size of eQVzz/h, for the isotope's tabulated quadrupole moment Q (Stone, IAEA, INDC(NDS)-0833, 2021). A site's number counts its element's sites in the structure's order.", "Spin–orbit coupling is left out, which can move the gradients at and beside Hf and Pt. In our tests it moved some heavy elements' by next to nothing, and Bi's in Bi₂Se₃ by over half."], "caution": "Some of these results are doubtful; see the notes after them.", "values": {"sites": {"Y": {"Vzz_1e21_V_per_m2": 2.89, "asymmetry": 0.85}, "Hf": {"Vzz_1e21_V_per_m2": 1.38, "asymmetry": 0.0, "isotope": "177Hf", "quadrupole_coupling_size_MHz": 113, "highest_NQR_line_MHz": 24.1}, "Pt1": {"Vzz_1e21_V_per_m2": 19.4, "asymmetry": 0.0, "Vzz_axis": "along c"}, "Pt2": {"Vzz_1e21_V_per_m2": 5.73, "asymmetry": 0.28, "Vzz_axis": "at right angles to c"}, "Si1": {"Vzz_1e21_V_per_m2": -2.22, "asymmetry": 0.0}, "Si2": {"Vzz_1e21_V_per_m2": -2.71, "asymmetry": 0.0}, "Si3": {"Vzz_1e21_V_per_m2": 4.13, "asymmetry": 0.99}}}, "structure": {"cell": {"a": 4.137, "c": 10.549}, "sites": [["Y", "2g", 0, 0.5, 0.2627], ["Hf", "1a", 0, 0, 0], ["Pt", "1b", 0.5, 0.5, 0], ["Pt", "2g", 0, 0.5, 0.618], ["Si", "1c", 0.5, 0.5, 0.5], ["Si", "1d", 0, 0, 0.5], ["Si", "2g", 0, 0.5, 0.8461]], "relaxed_in": "r²SCAN", "starting_structure": "a calculated one from the Alexandria database"}, "ground_state": {"method": "r²SCAN", "program": "dft", "energy_above_hull_meV_per_atom": 81, "magnetic_order": "none"}, "notes_on_the_results": {"notes": ["By Löwdin's projections in the DFT code, Pt1's d orbitals hold 8.88 electrons, and dxy + dx²−y² − (dxz + dyz)/2 − dz² is 0.00, with z along the axis of Vzz; Pt2's d orbitals hold 8.94 electrons, and dxy + dx²−y² − (dxz + dyz)/2 − dz² is +0.01, with z along the axis of Vzz. These counts move charge from anions to cations, so they compare only between sites with like neighbours, and to about 0.03 electron. A positive imbalance makes Vzz more positive, but uneven p orbitals, which aren't counted, often outweigh it.", "The gradient at Pt1 and Pt2 is what is left of large parts that cancel.", "At Y, Hf, Si1, Si2 and Si3, a coarser mesh of k-points may change the gradient by up to a quarter, or by 0.04 × 10²¹ V/m² where it is small.", "We haven't compared a gradient at Pt1 and Pt2 with measurement, so the known error doesn't cover it.", "Where the asymmetry is near 1, Vzz's sign and axis say little."]}, "run_times": {"this_property": ["r²SCAN single point with electric field gradients (10 atoms, 2,250 k-points): 88 s on 4 vCPUs (Intel Xeon).", "r²SCAN single point with electric field gradients on a coarser k-mesh as a check (10 atoms, 968 k-points): 47 s on 4 vCPUs (Intel Xeon).", "r²SCAN single point (10 atoms, 486 k-points): 34 s on 4 vCPUs (AMD EPYC).", "Together these used 11 vCPU-minutes."]}}